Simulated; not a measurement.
{"formula": "Na3As", "space_group": "P6_3/mmc", "property": "surface energy and band edges", "of": {"face": "(0 0 0 1)", "termination": "Na, with NaAs at 1.52 Å beneath it as cut"}, "method": {"name": "r²SCAN on a slab, with HSE06 for the band edges that are marked so", "program": "dft", "known_error": "In our tests on ten faces, ionisation energies were on average 0.4 eV off in HSE06 and 0.8 in r²SCAN, and up to 1.1 and 1.7 too low (MgO), and seven faces' affinities 0.3 and 0.4 eV off on average, and up to 0.9 and 1.2; the surface energy is untested."}, "notes": ["The cut breaks 9.1 Na–As (2.97 Å) bonds per nm², for the two new faces together.", "The slab is bare and stoichiometric. A learned potential (PET-OMat) chose its cut and starting positions, from which r²SCAN relaxed it, with its middle held. A reconstruction may have been missed."], "values": {"surface_energy_J_per_m2": 0.35, "ionisation_energy_eV": 2.78, "electron_affinity_eV": 2.1, "ionisation_energy_hse06_eV": 2.95, "electron_affinity_hse06_eV": 2.21, "gap_at_face_eV": 0.68, "tensile_surface_stress_averaged_over_directions_N_per_m": 0.6, "outer_atoms_move_out_from_slab_middle_A": {"Na": -0.09}}, "structure": {"cell": {"a": 5.04, "c": 8.976}, "sites": [["Na", "2b", 0, 0, 0.25], ["Na", "4f", "1/3", "2/3", 0.5808], ["As", "2c", "1/3", "2/3", 0.25]], "relaxed_in": "r²SCAN", "starting_structure": "a calculated one from the Materials Project", "slab": {"atoms": 24, "thickness_A": 26.9, "surface_cell": {"a": 5.04, "b": 5.04, "gamma": 120.0}}}, "ground_state": {"method": "r²SCAN", "program": "dft", "energy_above_hull_meV_per_atom": 0, "magnetic_order": "none"}, "notes_on_the_results": {"notes": ["The remaining notes are on the crystal's structure and ground state.", "At its size, the gap in r²SCAN is typically 20 to 40% too narrow, by our tests, and can be under half the real one."]}, "run_times": {"this_property": ["The learned potential PET-OMat, first guess at the structure, which DFT may not use (8 atoms): 10 s on 4 vCPUs (Intel Xeon).", "The learned potential PET-OMat, screening and relaxations of candidate slabs, 3 runs (at most 128 atoms): from 22 s (1 face) to 4.8 min (13 faces) on 16 vCPUs, summing to 6.0 min.", "r²SCAN relaxation in a fixed cell, 6 runs (cell with vacuum): from 10 s (16 atoms, 25 k-points, 3 steps) to 72 s (40 atoms, 15 k-points, 5 steps) on 16 vCPUs (Intel Xeon), summing to 3.3 min.", "r²SCAN single point, 9 runs: from 9 s (8 atoms, 144 k-points) to 52 s (24 atoms, 24 k-points, cell with vacuum) on 4 vCPUs (Intel Xeon), summing to 4.4 min.", "r²SCAN single point, 3 runs (cell with vacuum): from 13 s (24 atoms, 18 k-points) to 58 s (40 atoms, 24 k-points) on 16 vCPUs (Intel Xeon), summing to 2.0 min.", "r²SCAN single point with band energies, 3 runs (cell with vacuum): from 9 s (24 atoms, 36 k-points, bands at 12 k-points) to 1.7 min (40 atoms, 18 k-points, bands at 18 k-points) on 16 vCPUs (Intel Xeon), summing to 3.3 min.", "r²SCAN single point with band energies, 2 runs (8 atoms, bands at 1 k-point): 5 s (144 k-points) and 7 s (81 k-points) on 4 vCPUs (Intel Xeon).", "HSE06 single point with band energies (8 atoms, 81 k-points, bands at 1 k-point): 15 s on 16 vCPUs (Intel Xeon).", "HSE06 single point, 3 runs (cell with vacuum): from 32 s (16 atoms, 16 k-points) to 1.8 min (24 atoms, 8 k-points) on 16 vCPUs (Intel Xeon), summing to 3.8 min.", "Together these used 5.3 vCPU-hours.", "These runs were for 3 cuts of its faces together."]}}